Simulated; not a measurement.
{"film": "amorphous Ga–Zn oxide (Ga:Zn = 1:1)", "defect": "one H in an oxygen vacancy", "method": "Plane-wave PAW DFT in VASP 6.6.1, with the potentials In_d, Ga_d_GW, Zn, O and H, at 450 eV, in a periodic amorphous cell of about 72 metal atoms, made self-consistent at the one k-point (¼, ¼, ¼). Each run begins with a rough one in PBEsol, which in a charged cell gives a BRMIX warning, as it starts from neutral atoms. Every run is a single point at a structure that r²SCAN relaxed in our DFT code, in a cell that a learned potential had quenched. A defect's structure is a minimum from a search about one site. It needn't be the lowest there, nor its charge the stable one. The cell has one defect for about 100 O, and a uniform background cancels any charge. Its O are matched to the perfect film's by the least movement, which also names any vacant site, and a distance from the defect is from the nearest of that site and its H. r²SCAN and LAK are meta-GGAs, and HSE06 is a screened hybrid. A hyperfine coupling, as ESR or ENDOR sees it, is between the cell's one unpaired electron and a nucleus, with the atoms at rest, scalar relativity and no spin–orbit coupling. It has an isotropic (Fermi contact) part and a dipolar one, and its principal values include both. The core's polarisation is included for O, and left out for the metals. The nuclear g-factors are 5.586 for ¹H, −0.758 for ¹⁷O, 1.231 for ¹¹⁵In, 1.344 for ⁶⁹Ga and 0.350 for ⁶⁷Zn, from PySCF's table. An atom's spin is that within its own sphere, so the atoms' spins add up to less than one, and H's small sphere holds only about 37% of a neutral H atom's. The spread is the share of the atoms over which the spin lies, by the participation ratio of their spins' sizes. The pattern's standard deviation is that in field of all the ESR lines together, resolved splittings included, from the couplings of all the cell's In, Ga and H, taken as those isotopes, over all directions, at a g of 2 and in a much greater field. It isn't one line's width, and where one nucleus gives most of it, ESR may see separate lines. In, Ga and Zn count as bonded to O within 2.65, 2.35 and 2.5 Å, and to H within 2.45, 2.2 and 2.25, and H to O within 1.3.", "film's_making": "The film is modelled by 8 cubic, periodic and stoichiometric cells of 162 atoms, with no surface and no hydrogen of their own. A learned potential cooled each from a melt, at 10 K/ps from 1,900 to 700 K, at no pressure. r²SCAN relaxed the cells to zero pressure, though a cube keeps a shear stress of about 1 GPa, and aged them: it put a vacancy (neutral, and +2) or a proton at each O, or a hydride beside each metal atom, relaxed, undid that and relaxed again, and kept any form that was over 0.04 eV lower with no O–O or metal–metal bond. A wider search can still find lower ones. A sputtered or ALD film isn't made so, and its structure may differ.", "known_errors": "Such a form is almost never the stable one, and many sites have none. Of about 2,100, 99% lay over the mean of the two neighbouring charges in HSE06, and a neutral H atom by 1.7 to 3.2 eV. In eight small radicals in r²SCAN, each element's largest principal values were on average within 3% of those of PySCF with all electrons. In another, whose spin lies in a p orbital of O, r²SCAN's isotropic part there was 50% too large, and HSE06's 4%. At a Zn with spin in its d shell, the core's term that is left out can exceed the isotropic coupling. In six defects' cells in r²SCAN, four k-points moved the largest isotropic coupling by at most 3%, though in three the gap closed, so a larger cell, which wasn't tried, might not hold the electron so. LAK's and HSE06's values are at r²SCAN's structure, and would differ at their own. No second code has repeated a film.", "lab_check": "Against the largest principal values at ten nuclei, of interstitial Zn in ZnSe, H in CaF₂, muonium in MgO and the radicals ZnH, GaO and InO, HSE06's median miss was 5%, with eight within 30%, which passes our bars of 15% and three quarters. r²SCAN's was 5%, and LAK's 6%. But the only Ga and In among them, in GaO and InO, were 46 and 68% too small in HSE06, 30 and 44% in r²SCAN, and 10 and 12% in LAK. We found no measured coupling of a vacancy, or in a film.", "series": "Hyperfine couplings: single H atoms in oxygen vacancies in amorphous Ga–Zn oxide (Ga:Zn = 1:1)", "cell": {"name": "cell 6, site 89", "atoms_with_no_defect": "Ga36 Zn36 O90", "side_Å": 12.66, "film's_density_g/cm³": 5.17}, "charge": "0", "hydrogen_is": "H on metal", "metals_about_the_vacant_site_in_the_perfect_film": "Ga2Zn", "atoms_within_4_Å_of_the_defect_or_described_below,_by_their_numbers_in_this_cell,_xyz_in_Å": "the vacant site: 0.05 0.24 0.26; H 161: 0.00 0.00 0.00; Ga 6: 0.45 -1.56 0.23; Zn 45: 0.02 1.25 -1.51; O 128: 2.80 -0.10 0.34; O 100: 1.53 -2.07 -1.18; O 136: -0.99 -2.65 0.29; Ga 13: 0.34 3.14 0.70; Zn 37: -2.52 -1.51 0.23; O 103: 1.93 0.94 -2.08; O 79: -0.34 0.09 -3.00; Zn 39: -1.59 1.08 2.66; O 114: 1.33 -2.03 1.90; Ga 15: 2.66 -0.65 -1.44; O 157: -2.44 -0.54 1.95; O 139: -2.74 -0.49 -1.49; O 116: -1.06 2.82 1.82; O 135: -0.16 0.10 3.51; O 147: 1.86 2.55 1.70; O 92: -1.65 2.31 -1.76; Ga 22: 3.19 1.67 0.76; Ga 30: -1.68 -1.09 -2.91; Ga 12: 0.28 -1.64 3.44; Ga 32: -3.22 1.29 -1.66; Zn 67: 3.16 -1.15 2.12; Ga 25: 0.09 -5.88 -0.58; O 120: 0.71 5.00 0.10", "electrons": "one more than O²⁻, OH⁻, H⁻ and H₂ need", "spin's_spread": {"r²SCAN": 0.041, "LAK": 0.04, "HSE06": 0.036}, "atom_with_the_most_spin_in_its_sphere": {"r²SCAN": "Ga 13", "LAK": "Ga 13", "HSE06": "Ga 13"}, "nuclei,_which_are_any_H_and_the_atoms_with_the_most_spin_or_contact_density": [{"nucleus": "¹H of atom 161", "neighbours_(and_how_many_O_each_metal_has)": "Ga at 1.64 Å (3 O), Zn at 1.96 Å (3 O); nearest O at 2.82 and 2.84 Å", "spin_in_s,_p_and_d": {"r²SCAN": "0.005 0.001 0.000", "LAK": "0.005 0.001 0.000", "HSE06": "0.004 0.001 0.000"}, "isotropic_coupling_MHz": {"r²SCAN": 21.3, "LAK": 19.7, "HSE06": 16.5}, "principal_values_MHz": {"r²SCAN": [17.7, 17.8, 28.5], "LAK": [16.0, 16.1, 26.9], "HSE06": [12.6, 12.7, 24.3]}}, {"nucleus": "⁶⁹Ga of atom 13", "neighbours": "O at 1.82, 1.91 and 1.99 Å; nearest metal Zn at 2.81 Å", "from_the_defect_Å": 2.94, "in_the_perfect_film": "O at 1.81, 1.83, 1.89 and 1.90 Å; nearest metal Zn at 2.98 Å", "moved_from_there_Å": 2.22, "spin_in_s,_p_and_d": {"r²SCAN": "0.118 0.107 0.007", "LAK": "0.121 0.107 0.006", "HSE06": "0.124 0.111 0.010"}, "isotropic_coupling_MHz": {"r²SCAN": 2289, "LAK": 2382, "HSE06": 2378}, "principal_values_MHz": {"r²SCAN": [2219, 2221, 2427], "LAK": [2307, 2309, 2531], "HSE06": [2304, 2306, 2523]}}, {"nucleus": "¹⁷O of atom 120", "neighbours_(and_how_many_O_each_metal_has)": "Zn at 1.97 Å (4 O), Ga at 1.99 Å (3 O), Ga at 2.01 Å (4 O), Zn at 2.11 Å (4 O)", "from_the_defect_Å": 4.8, "in_the_perfect_film": "Ga at 1.84 Å (4 O), Zn at 1.87 Å (4 O), Zn at 1.92 Å (4 O)", "moved_from_there_Å": 0.39, "spin_in_s,_p_and_d": {"r²SCAN": "0.008 0.055 0.000", "LAK": "0.008 0.059 0.000", "HSE06": "0.008 0.054 0.000"}, "isotropic_coupling_MHz": {"r²SCAN": -73.1, "LAK": -73.3, "HSE06": -73.8}, "principal_values_MHz": {"r²SCAN": [-61.8, -62.0, -95.5], "LAK": [-62.1, -62.6, -95.1], "HSE06": [-62.4, -62.9, -96.3]}}, {"nucleus": "¹⁷O of atom 92", "neighbours_(and_how_many_O_each_metal_has)": "Ga at 1.87 Å (4 O), Ga at 1.88 Å (4 O), Zn at 2.00 Å (3 O)", "from_the_defect_Å": 3.35, "in_the_perfect_film": "Ga at 1.87 Å (4 O), Ga at 1.88 Å (4 O), Zn at 1.99 Å (4 O)", "moved_from_there_Å": 0.08, "spin_in_s,_p_and_d": {"r²SCAN": "0.007 0.051 0.000", "LAK": "0.007 0.052 0.000", "HSE06": "0.007 0.047 0.000"}, "isotropic_coupling_MHz": {"r²SCAN": -63.4, "LAK": -65.3, "HSE06": -61.2}, "principal_values_MHz": {"r²SCAN": [-53.4, -53.6, -83.2], "LAK": [-55.7, -55.8, -84.2], "HSE06": [-51.7, -51.8, -80.0]}}, {"nucleus": "⁶⁷Zn of atom 45", "neighbours": "O at 1.93, 2.00 and 2.02 Å; H at 1.96 Å; nearest metal Ga at 2.92 Å", "from_the_defect_Å": 1.96, "in_the_perfect_film": "O at 1.92, 1.99, 1.99 and 2.03 Å; nearest metal Zn at 2.98 Å", "moved_from_there_Å": 0.13, "spin_in_s,_p_and_d": {"r²SCAN": "0.018 0.016 0.022", "LAK": "0.018 0.016 0.021", "HSE06": "0.020 0.018 0.018"}, "isotropic_coupling_MHz": {"r²SCAN": 83.5, "LAK": 76.5, "HSE06": 85.7}, "principal_values_MHz": {"r²SCAN": [75.1, 82.1, 93.3], "LAK": [68.0, 74.7, 86.8], "HSE06": [77.9, 83.6, 95.6]}}, {"nucleus": "⁶⁹Ga of atom 6", "neighbours": "O at 1.82, 1.85 and 1.94 Å; H at 1.64 Å; nearest metal Ga at 2.92 Å", "from_the_defect_Å": 1.64, "in_the_perfect_film": "O at 1.80, 1.83, 1.88 and 1.92 Å; nearest metal Ga at 2.93 Å", "moved_from_there_Å": 0.07, "spin_in_s,_p_and_d": {"r²SCAN": "0.006 0.010 0.001", "LAK": "0.006 0.010 0.001", "HSE06": "0.006 0.009 0.001"}, "isotropic_coupling_MHz": {"r²SCAN": 114, "LAK": 112, "HSE06": 111}, "principal_values_MHz": {"r²SCAN": [108, 108, 128], "LAK": [105, 106, 126], "HSE06": [105, 105, 123]}}, {"nucleus": "⁶⁹Ga of atom 25", "neighbours": "O at 1.86, 1.87, 1.91 and 2.01 Å; nearest metal Zn at 2.91 Å", "from_the_defect_Å": 5.91, "in_the_perfect_film": "O at 1.84, 1.88, 1.88 and 1.90 Å; nearest metal Zn at 2.87 Å", "moved_from_there_Å": 0.21, "spin_in_s,_p_and_d": {"r²SCAN": "0.003 0.002 0.001", "LAK": "0.003 0.002 0.001", "HSE06": "0.003 0.003 0.001"}, "isotropic_coupling_MHz": {"r²SCAN": 61.7, "LAK": 50.7, "HSE06": 51.8}, "principal_values_MHz": {"r²SCAN": [59.4, 59.5, 66.4], "LAK": [48.2, 48.4, 55.5], "HSE06": [49.4, 49.4, 56.6]}}], "ESR_pattern's_standard_deviation_mT": {"whole": {"r²SCAN": 91.7, "LAK": 95.4, "HSE06": 95.2}, "without_the_nucleus_that_adds_most": {"r²SCAN": 5.7, "LAK": 5.4, "HSE06": 5.3}}, "run_times": ["r²SCAN single point with spin, and hyperfine couplings, in VASP (162 atoms): 1,066 s on 16 vCPUs (Intel Xeon).", "LAK single point with spin, and hyperfine couplings, in VASP (162 atoms): 2,159 s on 16 vCPUs (AMD EPYC).", "HSE06 single point with spin, and hyperfine couplings, in VASP (162 atoms): 4,451 s on 32 vCPUs (AMD EPYC)."]}